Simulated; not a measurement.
{"formula": "BiMg2MnO6", "space_group": "R3", "property": "refractive index and optical absorption", "method": {"name": "r²SCAN+U by independent particles, moved to HSE06's gap, without excitons, local fields, phonons or spin–orbit coupling", "program": "dft", "known_error": "We have no test on magnets, and in our tests on 54 other crystals with direct gaps over 1.2 eV, it missed the refractive index measured below the gap by 3% on average."}, "notes": ["Those differ slightly, which adds to the error of any difference between the runs, and can by itself fail a check.", "Spin–orbit coupling, which is left out, may change the gap and this spectrum.", "HSE06 can hold up moments and open a false gap in a compound that is really a metal, as many with one d electron or a mixed valence are.", "The onsets share the error of HSE06's gap. In our tests on 44 magnetic insulators of 3d metals, HSE06 missed the measured gap, mostly an edge of absorption, by 0.7 eV on average, and was usually too wide.", "The remaining notes are on the crystal's structure and ground state.", "In our tests on oxides, the gap in r²SCAN with a U missed measured ones by 0.5 eV on average, and was about as often too wide as too narrow.", "r²SCAN+U can choose the wrong magnetic order, or give one to a crystal that really has none."], "structure": {"cell": {"a": 5.222, "c": 14.027}, "sites": [["Bi", "3a", 0, 0, 0], ["Mg", "3a", 0, 0, 0.21], ["Mg", "3a", 0, 0, 0.7215], ["Mn", "3a", 0, 0, 0.515], ["O", "9b", -0.0018, 0.6427, 0.7835], ["O", "9b", 0.0681, 0.3748, 0.2736]], "relaxed_in": "r²SCAN+U (U = 1.7 eV on Mn)", "starting_structure": "a calculated one from the Alexandria database"}, "values": {"refractive_index_at_long_wavelengths": 2.52, "electronic_permittivity": 6.34, "refractive_index_at_589_nm": 2.94, "refractive_index_at_589_nm_by_polarisation": {"across c": 2.91, "along c": 3.0}, "birefringence_at_long_wavelengths": 0.002, "birefringence_at_589_nm": 0.086, "abbe_number": null, "onset_of_direct_absorption_at_1_per_μm_eV": 2.27, "onset_above_band_gap_eV": 1.62, "onset_of_direct_absorption_at_10_per_μm_eV": 2.49, "direct_absorption_at_589_nm_per_μm": 0, "efficiency_of_an_ideal_solar_cell_0.5_μm_thick_by_direct_absorption_percent": 3.0}, "ground_state": {"method": "r²SCAN+U", "program": "dft", "energy_above_hull_meV_per_atom": 110, "magnetic_order": "ferromagnetic"}, "notes_on_the_results": {"notes": ["Every transition is moved up by 0.81 eV, which makes the least direct gap 2.19 eV, as in HSE06. The band gap in HSE06 is 0.65 eV, and without a phonon or the flip of a spin nothing is absorbed between the two.", "The transition across r²SCAN+U's least direct gap, at Γ, is weak: its Kane energy 2|p|²/m is 0.52 eV, as a mean over polarisations (0.78 across c and 0.00 along c). That is summed over the 2 transitions within about 0.03 eV of the lowest. The first transition at that point whose mean Kane energy is 1 eV or more lies 0.07 eV higher.", "The polarisations' onsets lie close together: their spread, from where one reaches 1 per μm to where all do, is 0.03 eV.", "Up to 9 eV, the mean ε₂, smoothed, has peaks of 6.0 at 2.7 eV, 7.9 at 3.6 eV, 4.8 at 5.3 eV and 4.2 at 7.7 eV.", "The mean index rises by 0.7232 from 656 to 486 nm, for an Abbe number of 2.7, which doesn't count, since the crystal absorbs at or near those wavelengths.", "Sunlight (AM1.5G) offers 61.1 mA/cm² above the band gap of 0.65 eV, of which a film 500 nm thick on a mirror, with no reflection at its front, absorbs 9.7 by direct transitions. With only the radiative loss of a perfect absorber with that gap, a film's efficiency would be 3.0%.", "In a magnet one shift for all transitions is crude, and those within an ion's own shell, which colour many such crystals, are missing. With Bi, spin–orbit coupling could lower the edge by anything from almost nothing to about 1.2 eV, depending on which states form it. If p, d or f levels of Bi form a band edge, spin–orbit coupling mixes them, which can brighten a weak or forbidden transition, though not one that parity forbids."]}, "run_times": {"this_property": ["HSE06 single point with band energies (10 atoms, 4×4×4 k-mesh, bands at 2 k-points, spin-polarised): 31 s on 16 vCPUs (AMD EPYC).", "PBEsol+U single point, 6 runs (10 atoms, 25 k-points, spin-polarised): 7 to 12 s each on 4 vCPUs (AMD EPYC), summing to 57 s.", "PBEsol+U search for the lowest filling of the orbitals (10 atoms, 25 k-points, spin-polarised, light settings): 5 s on 4 vCPUs (AMD EPYC).", "HSE06 single point with band energies (10 atoms, 4×4×4 k-mesh, bands at 2 k-points, spin-polarised): 61 s on 16 vCPUs (AMD EPYC).", "r²SCAN+U single point with independent-particle optics, 2 runs (10 atoms, 1,024 k-points, spin-polarised): 61 s (1 k-point for the optics, 18 empty bands) and 4.8 min (32 empty bands) on 16 vCPUs (AMD EPYC).", "Together these used 2.0 vCPU-hours."]}}